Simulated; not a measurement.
{"formula": "Ta3AlC2", "space_group": "P6_3/mmc", "property": "dilute substitutional solute", "of": {"solute": "Si"}, "method": {"name": "r²SCAN supercell, relaxed in a fixed cell and corrected for its strain", "program": "dft", "known_error": "In pure non-magnetic metals, plain r²SCAN missed 22 measured heats of solution by 0.13 eV on average and up to 0.5, 32 changes of volume by 0.6 Å³ and up to 3.8, with transition metals' the worst, and 18 bindings with a vacancy by 0.07 eV and up to 0.2, and all three heats at saturation were 0.3 to 0.7 eV too high; no compound was checked."}, "notes": ["One atom of Si took the place of one of Al or Ta or C in a supercell of 108 atoms that repeats every 9.3 Å, and the atoms were relaxed in the fixed cell. Each of four unlike sites was calculated.", "An element's sites are numbered in the order in which the structure lists them.", "The values leave out spin–orbit coupling."], "structure": {"cell": {"a": 3.088, "c": 19.189}, "sites": [["Ta", "2a", 0, 0, 0], ["Ta", "4f", "1/3", "2/3", 0.1342], ["Al", "2b", 0, 0, 0.25], ["C", "4f", "1/3", "2/3", 0.5682]], "relaxed_in": "r²SCAN", "starting_structure": "a measured one from the Crystallography Open Database"}, "values": {"replaces": "Al", "heat_of_solution_from_its_element_eV": 0.12, "chemical_potential_of_the_replaced_atom_for_that_heat_from_its_element_eV": -0.37, "heat_of_solution_at_saturation_eV": 0.52, "change_of_volume_Å3_per_solute_atom": -2.8}, "ground_state": {"method": "r²SCAN", "program": "dft", "energy_above_hull_meV_per_atom": 0, "magnetic_order": "none"}, "notes_on_the_results": {"notes": ["Its heat of solution on Al is 0.12 eV, counted from Si (space group Fd-3m). That is for the growth of the host that favours the solute most, with a chemical potential, counted from the element at 0 K, of −0.37 eV for Al, in equilibrium with solid Ta₄C₃ from our own calculations and solid Ta₂C from the Materials Project. The heat would be 3.06 eV on Ta2, 3.14 eV on C and 3.59 eV on Ta1, in the growth that favours each. So those differences needn't be site preferences. The Si prefers the site of Al to that of C by 3.14 eV where the host is grown poorest in Al, the site of Al to that of Ta2 by 2.73 eV where it is poorest in Ta, and the site of Al to that of C by 2.95 eV where it is poorest in C. At saturation the heat on Al is 0.52 eV, with chemical potentials, counted from the elements at 0 K, of −0.22 eV for Si and −0.20 eV for Al, in equilibrium with solid TaSi₂ from the Materials Project, solid Ta₆C₅ (structure by analogy) and solid Ta₅Si₃ from the Materials Project. That heat depends on how stable solid Ta₆C₅ really is, for which only a predicted structure was used. The higher the heat at saturation, the less dissolves.", "With the Si on Al, relaxing moves the nearest atoms: 6 Ta by 0.05 Å inwards; 6 Al by 0.04 Å outwards. The Si stays on the site, and as nearest neighbours has 6 Ta at 2.80 Å and 6 Al at 3.13 Å. By the cell's stress and the host's bulk modulus, each atom of Si would shrink the crystal by 2.8 Å³, or 21% of a mean atom's volume. This state has no moments, and no run started with one on the solute.", "On Ta2 the Si would change the volume by −2.3 Å³, and has 3 C at 1.98 Å. On C it would change the volume by +11.0 Å³, and has 6 Ta at 2.33 to 2.41 Å. On Ta1 it would change the volume by −5.6 Å³, and has 6 C at 2.09 Å.", "No site between the atoms was calculated. Each cell was relaxed again after the Si had been pushed 0.3 Å off its place, so that no symmetry could hold it. That gained no more than 0.02 eV. A lower form may still have been missed. Zero-point motion and the entropy of vibrations are left out."]}, "run_times": {"this_property": ["Choice of a supercell: 2 s on 16 vCPUs (AMD EPYC).", "r²SCAN single point, 2 runs (12 atoms, 1,323 k-points): 10 to 13 s each on 4 vCPUs (Intel Xeon 6975P-C).", "r²SCAN single point, 9 runs: from 8 s (12 atoms, 1,323 k-points) to 3.7 min (108 atoms, 147 k-points) on 16 vCPUs (AMD EPYC), summing to 19 min.", "r²SCAN relaxation in a fixed cell, 12 runs (108 atoms, 18 k-points): from 58 s (5 steps) to 3.6 min (8 steps) on 16 vCPUs (AMD EPYC), summing to 24 min.", "Together these used 12 vCPU-hours.", "Its runs, timed or not, include those on the perfect crystal, but not any shared ones behind its elements' energies and its competing phases."]}}